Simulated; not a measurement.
{"formula": "Sr2Pt4InGa3", "space_group": "P-4m2", "property": "electric field gradients and quadrupole couplings", "method": {"name": "r²SCAN", "program": "dft", "known_error": "These runs use's own PAW data, which differ from the ground state's."}, "notes": ["The gradients are for atoms at rest. Vzz is the tensor's principal value of largest size. A coupling is the size of eQVzz/h, for the isotope's tabulated quadrupole moment Q (Stone, IAEA, INDC(NDS)-0833, 2021). A site's number counts its element's sites in the structure's order.", "Spin–orbit coupling is left out, which can move the gradients at and beside Pt and In. In our tests it moved some heavy elements' by next to nothing, and Bi's in Bi₂Se₃ by over half."], "caution": "Some of these results are doubtful; see the notes after them.", "structure": {"cell": {"a": 4.459, "c": 10.362}, "sites": [["Sr", "2g", 0, 0.5, 0.2388], ["Pt", "1a", 0, 0, 0], ["Pt", "1b", 0.5, 0.5, 0], ["Pt", "2g", 0, 0.5, 0.6414], ["In", "1c", 0.5, 0.5, 0.5], ["Ga", "1d", 0, 0, 0.5], ["Ga", "2g", 0, 0.5, 0.8828]], "relaxed_in": "r²SCAN", "starting_structure": "a calculated one from the Alexandria database"}, "values": {"sites": {"Sr": {"Vzz_1e21_V_per_m2": 2.03, "asymmetry": 0.03, "isotope": "87Sr", "quadrupole_coupling_size_MHz": 15.0, "highest_NQR_line_MHz": 2.49}, "Pt1": {"Vzz_1e21_V_per_m2": 20.3, "asymmetry": 0.0, "Vzz_axis": "along c"}, "Pt2": {"Vzz_1e21_V_per_m2": 20.2, "asymmetry": 0.0, "Vzz_axis": "along c"}, "Pt3": {"Vzz_1e21_V_per_m2": -10.4, "asymmetry": 0.02, "Vzz_axis": "along c (towards a neighbouring Ga)"}, "In": {"Vzz_1e21_V_per_m2": -2.27, "asymmetry": 0.0, "isotope": "115In", "quadrupole_coupling_size_MHz": 42.3, "highest_NQR_line_MHz": 7.05}, "Ga1": {"Vzz_1e21_V_per_m2": -1.28, "asymmetry": 0.0, "isotope": "69Ga", "quadrupole_coupling_size_MHz": 5.28, "highest_NQR_line_MHz": 2.64}, "Ga2": {"Vzz_1e21_V_per_m2": -3.93, "asymmetry": 0.02, "isotope": "69Ga", "quadrupole_coupling_size_MHz": 16.2, "highest_NQR_line_MHz": 8.12}}}, "ground_state": {"method": "r²SCAN", "program": "dft", "energy_above_hull_meV_per_atom": 12, "magnetic_order": "none"}, "notes_on_the_results": {"notes": ["By Löwdin's projections in the DFT code, Pt1's d orbitals hold 9.07 electrons, and dxy + dx²−y² − (dxz + dyz)/2 − dz² is −0.09, with z along the axis of Vzz; Pt2's d orbitals hold 9.07 electrons, and dxy + dx²−y² − (dxz + dyz)/2 − dz² is −0.09, with z along the axis of Vzz; Pt3's d orbitals hold 9.08 electrons, and dxy + dx²−y² − (dxz + dyz)/2 − dz² is +0.05, with z along the axis of Vzz. These counts move charge from anions to cations, so they compare only between sites with like neighbours, and to about 0.03 electron. A positive imbalance makes Vzz more positive, but uneven p orbitals, which aren't counted, often outweigh it.", "The gradient at Pt1, Pt2 and Pt3 is what is left of large parts that cancel.", "At Sr, In, Ga1 and Ga2, a coarser mesh of k-points may change the gradient by up to a quarter, or by 0.04 × 10²¹ V/m² where it is small.", "We haven't compared a gradient at Pt1, Pt2 and Pt3 with measurement, so the known error doesn't cover it."]}, "run_times": {"this_property": ["r²SCAN single point with electric field gradients (10 atoms, 1,960 k-points): 2.5 min on 4 vCPUs (Intel Xeon).", "r²SCAN single point with electric field gradients on a coarser k-mesh as a check (10 atoms, 968 k-points): 55 s on 4 vCPUs (Intel Xeon).", "r²SCAN single point (10 atoms, 432 k-points): 44 s on 4 vCPUs (AMD EPYC).", "Together these used 16 vCPU-minutes."]}}